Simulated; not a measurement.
{"material": "amorphous Ta₀.₆Ho₀.₄O₂.₁ on 4H-SiC", "family": "amorphous insulators on GaN and silicon carbide", "design": {"channel": "4H-SiC", "host": "Ta", "guest": "Ho", "share": 0.4, "nitrogen": 0}, "what": "one periodic stack of amorphous Ta₀.₆Ho₀.₄O₂.₁ and 4H-SiC(0001), with two interfaces", "formula": "Ho12Ta18C120H24O75Si120", "method": "Quenched from the melt with the learned potential PET-MAD, and partly relaxed in r²SCAN (our DFT code) with the channel's inner planes held. The barriers use this stack's line-up, HSE06 edges for the channel, and dielectric-dependent PBE0 edges for the vibrating glass. The channel is two mirrored halves, whose backs are capped with hydrogen and face each other across a gap.", "check_against_measurements": {"summary": "Barriers for holes were compared with 18 photoemission values from three groups, mostly of simple oxides on GaN. A change of insulator within one group's values was 0.63 eV off, against 1.03 eV for predicting no change, but among the metal oxides alone it was hardly better than predicting no change. Barriers for electrons failed the same check (1.6 eV off, no better than no change), and oxynitrides, the interface's own dipole and the other properties are unchecked.", "properties": {"barrier for holes": {"bar": "missed, with an error in a change of 0.63 eV, where 0.5 was allowed and predicting no change gives 1.03", "least_change_taken_as_resolved": "0.65 eV"}}, "failed": {"barrier for electrons": "an error in a change of 1.63 eV, against a bar of 0.50 and 1.60 for predicting no change"}}, "known_limit": "Against 12 measured cases on GaN and SiC, ten of this method's conduction edges were within about 0.8 eV, as often high as low. MgO's was about 3 eV too low, and that of an oxide of Al and Ti 1.5 eV too high. So a change in the barrier for electrons between insulators was no better than predicting none. Where our DFT code holds a lanthanide's 4f shell in the core, it uses pslibrary's PAW files with an added f projector. That projector was set by agreement with VASP, so a repeat in VASP isn't wholly independent.", "caveats": ["The learned potential treated Ho as Y. DFT has Ho with its 4f shell in the core, so the edges leave out any 4f levels.", "By our own rule, a cell is partly crystallised if its cations' strongest Bragg peak is over half a perfect crystal's. Glassy ones have 0.15 to 0.4 of it, and some lie between.", "The hybrid's gaps of these glasses can miss those of real films by about 2 eV either way. Silica's is 9.9 eV against a measured 8.9 (Afanas'ev and Stesmans, 2000), and MgO's barriers on GaN are 2.3 eV for holes and 0.1 for electrons, against a measured 1.2 and 2.8 (Supardan and colleagues, 2019)."], "quench_ps": 13.8, "partly_crystallised": false, "strongest_bragg_peak_of_the_cations": 0.259, "barriers_ev": {"electrons": 0.438, "holes": 2.281}, "r2scan_gap_at_one_k_point_ev": 1.992, "largest_force_left_ev_angstrom": 0.149, "structure_from_learned_potential": {"lattice_angstrom": [[9.228, 5.328, 0.0], [-9.228, 5.328, 0.0], [0.0, 0.0, 45.106]], "sites_fractional": [["Si", 0.9984, 0.5021, 0.6081], ["Si", 0.1674, 0.8374, 0.6073], ["Si", 0.0034, 0.0034, 0.6089], ["Si", 0.1701, 0.3402, 0.6083], ["Si", 0.3361, 0.6689, 0.6072], ["Si", 0.3348, 0.1673, 0.6085], ["Si", 0.4988, 0.499, 0.6072], ["Si", 0.6674, 0.8388, 0.6084], ["Si", 0.5025, 0.0036, 0.6066], ["Si", 0.6692, 0.3378, 0.6079], ["Si", 0.8334, 0.6713, 0.6095], ["Si", 0.836, 0.1726, 0.6079], ["C", 0.1671, 0.6685, 0.5948], ["C", 0.3349, 0.0029, 0.5935], ["C", 0.1694, 0.1708, 0.5948], ["C", 0.3346, 0.5022, 0.5929], ["C", 0.5013, 0.8361, 0.5933], ["C", 0.5009, 0.3332, 0.5941], ["C", 0.6657, 0.6695, 0.5947], ["C", 0.8363, 0.0045, 0.5947], ["C", 0.6699, 0.1716, 0.5935], ["C", 0.8339, 0.5046, 0.594], ["C", 1.0, 0.8363, 0.5939], ["C", 0.0021, 0.3371, 0.594], ["Si", 0.1664, 0.6667, 0.5522], ["Si", 0.3335, 0.0007, 0.5517], ["Si", 0.1671, 0.1673, 0.5524], ["Si", 0.3335, 0.5002, 0.5516], ["Si", 0.5003, 0.8335, 0.5517], ["Si", 0.5, 0.333, 0.552], ["Si", 0.6665, 0.6674, 0.5524], ["Si", 0.834, 0.0008, 0.5523], ["Si", 0.6675, 0.1678, 0.5517], ["Si", 0.8333, 0.501, 0.5521], ["Si", 0.9996, 0.8338, 0.5521], ["Si", 0.0002, 0.3338, 0.552], ["C", 0.1667, 0.5, 0.5379], ["C", 0.3333, 0.8333, 0.5379], ["C", 0.1667, 1.0, 0.5379], ["C", 0.3333, 0.3333, 0.5379], ["C", 0.5, 0.6667, 0.5379], ["C", 0.5, 0.1667, 0.5379], ["C", 0.6667, 0.5, 0.5379], ["C", 0.8333, 0.8333, 0.5379], ["C", 0.6667, 1.0, 0.5379], ["C", 0.8333, 0.3333, 0.5379], ["C", 0.0, 0.6667, 0.5379], ["C", 0.0, 0.1667, 0.5379], ["Si", 0.1667, 0.5, 0.4959], ["Si", 0.3333, 0.8333, 0.4959], ["Si", 0.1667, 1.0, 0.4959], ["Si", 0.3333, 0.3333, 0.4959], ["Si", 0.5, 0.6667, 0.4959], ["Si", 0.5, 0.1667, 0.4959], ["Si", 0.6667, 0.5, 0.4959], ["Si", 0.8333, 0.8333, 0.4959], ["Si", 0.6667, 1.0, 0.4959], ["Si", 0.8333, 0.3333, 0.4959], ["Si", 0.0, 0.6667, 0.4959], ["Si", 0.0, 0.1667, 0.4959], ["C", 0.1667, 0.6667, 0.4819], ["C", 0.3333, 0.0, 0.4819], ["C", 0.1667, 0.1667, 0.4819], ["C", 0.3333, 0.5, 0.4819], ["C", 0.5, 0.8333, 0.4819], ["C", 0.5, 0.3333, 0.4819], ["C", 0.6667, 0.6667, 0.4819], ["C", 0.8333, 0.0, 0.4819], ["C", 0.6667, 0.1667, 0.4819], ["C", 0.8333, 0.5, 0.4819], ["C", 0.0, 0.8333, 0.4819], ["C", 0.0, 0.3333, 0.4819], ["Si", 0.1667, 0.6667, 0.4401], ["Si", 0.3333, 0.0, 0.4401], ["Si", 0.1667, 0.1667, 0.4401], ["Si", 0.3333, 0.5, 0.4401], ["Si", 0.5, 0.8333, 0.4401], ["Si", 0.5, 0.3333, 0.4401], ["Si", 0.6667, 0.6667, 0.4401], ["Si", 0.8333, 0.0, 0.4401], ["Si", 0.6667, 0.1667, 0.4401], ["Si", 0.8333, 0.5, 0.4401], ["Si", 0.0, 0.8333, 0.4401], ["Si", 0.0, 0.3333, 0.4401], ["C", 1.0, 0.5, 0.4263], ["C", 0.1667, 0.8333, 0.4263], ["C", 0.0, 0.0, 0.4263], ["C", 0.1667, 0.3333, 0.4263], ["C", 0.3333, 0.6667, 0.4263], ["C", 0.3333, 0.1667, 0.4263], ["C", 0.5, 0.5, 0.4263], ["C", 0.6667, 0.8333, 0.4263], ["C", 0.5, 1.0, 0.4263], ["C", 0.6667, 0.3333, 0.4263], ["C", 0.8333, 0.6667, 0.4263], ["C", 0.8333, 0.1667, 0.4263], ["Si", 1.0, 0.5, 0.3843], ["Si", 0.1667, 0.8333, 0.3843], ["Si", 0.0, 0.0, 0.3843], ["Si", 0.1667, 0.3333, 0.3843], ["Si", 0.3333, 0.6667, 0.3843], ["Si", 0.3333, 0.1667, 0.3843], ["Si", 0.5, 0.5, 0.3843], ["Si", 0.6667, 0.8333, 0.3843], ["Si", 0.5, 1.0, 0.3843], ["Si", 0.6667, 0.3333, 0.3843], ["Si", 0.8333, 0.6667, 0.3843], ["Si", 0.8333, 0.1667, 0.3843], ["C", 0.1667, 0.6667, 0.3703], ["C", 0.3333, 0.0, 0.3703], ["C", 0.1667, 0.1667, 0.3703], ["C", 0.3333, 0.5, 0.3703], ["C", 0.5, 0.8333, 0.3703], ["C", 0.5, 0.3333, 0.3703], ["C", 0.6667, 0.6667, 0.3703], ["C", 0.8333, 0.0, 0.3703], ["C", 0.6667, 0.1667, 0.3703], ["C", 0.8333, 0.5, 0.3703], ["C", 0.0, 0.8333, 0.3703], ["C", 0.0, 0.3333, 0.3703], ["H", 0.1667, 0.6667, 0.3466], ["H", 0.3333, 0.0, 0.3466], ["H", 0.1667, 0.1667, 0.3466], ["H", 0.3333, 0.5, 0.3466], ["H", 0.5, 0.8333, 0.3466], ["H", 0.5, 0.3333, 0.3466], ["H", 0.6667, 0.6667, 0.3466], ["H", 0.8333, 0.0, 0.3466], ["H", 0.6667, 0.1667, 0.3466], ["H", 0.8333, 0.5, 0.3466], ["H", 0.0, 0.8333, 0.3466], ["H", 0.0, 0.3333, 0.3466], ["Si", 0.0013, 0.5009, 0.9985], ["Si", 0.162, 0.8308, 0.0013], ["Si", 0.9961, 0.9975, 0.0016], ["Si", 0.1652, 0.3313, 0.0007], ["Si", 0.3298, 0.6658, 0.0003], ["Si", 0.3284, 0.1644, 0.0006], ["Si", 0.4995, 0.5026, 0.9987], ["Si", 0.664, 0.8388, 0.0001], ["Si", 0.4935, 0.9995, 0.0011], ["Si", 0.6659, 0.3344, 0.9977], ["Si", 0.8321, 0.6686, 0.0002], ["Si", 0.8286, 0.1645, 0.0003], ["C", 0.1641, 0.6653, 0.0141], ["C", 0.3283, 0.9991, 0.0149], ["C", 0.1637, 0.1648, 0.0146], ["C", 0.3311, 0.4994, 0.0138], ["C", 0.4958, 0.8333, 0.0142], ["C", 0.4976, 0.3329, 0.0125], ["C", 0.6661, 0.67, 0.0134], ["C", 0.8316, 0.0008, 0.0146], ["C", 0.6629, 0.1664, 0.0135], ["C", 0.8335, 0.501, 0.0126], ["C", 0.9973, 0.8324, 0.0148], ["C", 0.9975, 0.3329, 0.013], ["Si", 0.166, 0.6661, 0.0559], ["Si", 0.3326, 0.0, 0.0563], ["Si", 0.1665, 0.1665, 0.0562], ["Si", 0.3331, 0.4999, 0.0556], ["Si", 0.4992, 0.8332, 0.0559], ["Si", 0.4998, 0.3333, 0.055], ["Si", 0.6666, 0.6673, 0.0555], ["Si", 0.8329, 0.0, 0.0562], ["Si", 0.666, 0.1669, 0.0555], ["Si", 0.8335, 0.5001, 0.0551], ["Si", 0.9994, 0.8329, 0.0563], ["Si", 0.9995, 0.3336, 0.0554], ["C", 0.1667, 0.5, 0.0697], ["C", 0.3333, 0.8333, 0.0697], ["C", 0.1667, 1.0, 0.0697], ["C", 0.3333, 0.3333, 0.0697], ["C", 0.5, 0.6667, 0.0697], ["C", 0.5, 0.1667, 0.0697], ["C", 0.6667, 0.5, 0.0697], ["C", 0.8333, 0.8333, 0.0697], ["C", 0.6667, 1.0, 0.0697], ["C", 0.8333, 0.3333, 0.0697], ["C", 0.0, 0.6667, 0.0697], ["C", 0.0, 0.1667, 0.0697], ["Si", 0.1667, 0.5, 0.1116], ["Si", 0.3333, 0.8333, 0.1116], ["Si", 0.1667, 1.0, 0.1116], ["Si", 0.3333, 0.3333, 0.1116], ["Si", 0.5, 0.6667, 0.1116], ["Si", 0.5, 0.1667, 0.1116], ["Si", 0.6667, 0.5, 0.1116], ["Si", 0.8333, 0.8333, 0.1116], ["Si", 0.6667, 1.0, 0.1116], ["Si", 0.8333, 0.3333, 0.1116], ["Si", 0.0, 0.6667, 0.1116], ["Si", 0.0, 0.1667, 0.1116], ["C", 0.1667, 0.6667, 0.1256], ["C", 0.3333, 0.0, 0.1256], ["C", 0.1667, 0.1667, 0.1256], ["C", 0.3333, 0.5, 0.1256], ["C", 0.5, 0.8333, 0.1256], ["C", 0.5, 0.3333, 0.1256], ["C", 0.6667, 0.6667, 0.1256], ["C", 0.8333, 0.0, 0.1256], ["C", 0.6667, 0.1667, 0.1256], ["C", 0.8333, 0.5, 0.1256], ["C", 0.0, 0.8333, 0.1256], ["C", 0.0, 0.3333, 0.1256], ["Si", 0.1667, 0.6667, 0.1675], ["Si", 0.3333, 0.0, 0.1675], ["Si", 0.1667, 0.1667, 0.1675], ["Si", 0.3333, 0.5, 0.1675], ["Si", 0.5, 0.8333, 0.1675], ["Si", 0.5, 0.3333, 0.1675], ["Si", 0.6667, 0.6667, 0.1675], ["Si", 0.8333, 0.0, 0.1675], ["Si", 0.6667, 0.1667, 0.1675], ["Si", 0.8333, 0.5, 0.1675], ["Si", 0.0, 0.8333, 0.1675], ["Si", 0.0, 0.3333, 0.1675], ["C", 1.0, 0.5, 0.1813], ["C", 0.1667, 0.8333, 0.1813], ["C", 0.0, 0.0, 0.1813], ["C", 0.1667, 0.3333, 0.1813], ["C", 0.3333, 0.6667, 0.1813], ["C", 0.3333, 0.1667, 0.1813], ["C", 0.5, 0.5, 0.1813], ["C", 0.6667, 0.8333, 0.1813], ["C", 0.5, 1.0, 0.1813], ["C", 0.6667, 0.3333, 0.1813], ["C", 0.8333, 0.6667, 0.1813], ["C", 0.8333, 0.1667, 0.1813], ["Si", 1.0, 0.5, 0.2233], ["Si", 0.1667, 0.8333, 0.2233], ["Si", 0.0, 0.0, 0.2233], ["Si", 0.1667, 0.3333, 0.2233], ["Si", 0.3333, 0.6667, 0.2233], ["Si", 0.3333, 0.1667, 0.2233], ["Si", 0.5, 0.5, 0.2233], ["Si", 0.6667, 0.8333, 0.2233], ["Si", 0.5, 1.0, 0.2233], ["Si", 0.6667, 0.3333, 0.2233], ["Si", 0.8333, 0.6667, 0.2233], ["Si", 0.8333, 0.1667, 0.2233], ["C", 0.1667, 0.6667, 0.2373], ["C", 0.3333, 0.0, 0.2373], ["C", 0.1667, 0.1667, 0.2373], ["C", 0.3333, 0.5, 0.2373], ["C", 0.5, 0.8333, 0.2373], ["C", 0.5, 0.3333, 0.2373], ["C", 0.6667, 0.6667, 0.2373], ["C", 0.8333, 0.0, 0.2373], ["C", 0.6667, 0.1667, 0.2373], ["C", 0.8333, 0.5, 0.2373], ["C", 0.0, 0.8333, 0.2373], ["C", 0.0, 0.3333, 0.2373], ["H", 0.1667, 0.6667, 0.261], ["H", 0.3333, 0.0, 0.261], ["H", 0.1667, 0.1667, 0.261], ["H", 0.3333, 0.5, 0.261], ["H", 0.5, 0.8333, 0.261], ["H", 0.5, 0.3333, 0.261], ["H", 0.6667, 0.6667, 0.261], ["H", 0.8333, 0.0, 0.261], ["H", 0.6667, 0.1667, 0.261], ["H", 0.8333, 0.5, 0.261], ["H", 0.0, 0.8333, 0.261], ["H", 0.0, 0.3333, 0.261], ["O", 0.6717, 0.8847, 0.805], ["O", 0.9684, 0.1318, 0.9178], ["Ho", 0.8831, 0.8673, 0.8026], ["Ta", 0.433, 0.9221, 0.8799], ["O", 0.6941, 0.4115, 0.8833], ["Ho", 0.1496, 0.2685, 0.796], ["O", 0.5055, 0.5201, 0.9636], ["O", 0.1609, 0.6957, 0.745], ["O", 0.3064, 0.3517, 0.693], ["O", 0.8135, 0.014, 0.6917], ["O", 0.5555, 0.5859, 0.8937], ["O", 0.9819, 0.5517, 0.8243], ["O", 0.3372, 0.9928, 0.8542], ["O", 0.8361, 0.1836, 0.6451], ["Ta", 0.2147, 0.9911, 0.675], ["O", 0.018, 0.5055, 0.9617], ["O", 0.6736, 0.8591, 0.6448], ["O", 0.5904, 0.9834, 0.8536], ["O", 0.7543, 0.67, 0.8341], ["O", 0.4202, 0.9566, 0.7419], ["Ta", 0.335, 0.7728, 0.7213], ["Ho", 0.5086, 0.6739, 0.9332], ["O", 0.0502, 0.8731, 0.8315], ["Ho", 0.0459, 0.187, 0.6796], ["Ta", 0.8443, 0.3714, 0.804], ["O", 0.4396, 0.0724, 0.907], ["O", 0.0174, 0.5211, 0.904], ["O", 0.8601, 0.4688, 0.7616], ["Ho", 0.4057, 0.5033, 0.7387], ["O", 0.1104, 0.0393, 0.7823], ["Ta", 0.1398, 0.1687, 0.9357], ["O", 0.7908, 0.8612, 0.9187], ["O", 0.5382, 0.6199, 0.6925], ["O", 0.4653, 0.9977, 0.9649], ["O", 0.6743, 0.3428, 0.6447], ["Ta", 0.7509, 0.0698, 0.8253], ["Ta", 0.2311, 0.0246, 0.8234], ["O", 0.9778, 0.486, 0.6444], ["O", 0.2901, 0.704, 0.8039], ["O", 0.7441, 0.1662, 0.908], ["Ta", 0.3652, 0.5308, 0.6712], ["O", 0.6566, 0.3715, 0.8038], ["Ho", 0.3269, 0.398, 0.8703], ["Ho", 0.2283, 0.9804, 0.7449], ["O", 0.9696, 0.3352, 0.6981], ["O", 0.9338, 0.0853, 0.8222], ["Ta", 0.1709, 0.6037, 0.9291], ["O", 0.6697, 0.1822, 0.6889], ["Ta", 0.1778, 0.6058, 0.8342], ["O", 0.5586, 0.892, 0.9107], ["O", 0.1718, 0.8544, 0.643], ["O", 0.7322, 0.6397, 0.776], ["Ta", 0.6479, 0.0055, 0.6723], ["Ta", 0.7568, 0.0297, 0.9295], ["Ho", 0.7984, 0.3778, 0.922], ["O", 0.6583, 0.861, 0.9644], ["Ta", 0.5992, 0.5069, 0.8062], ["O", 0.2646, 0.5728, 0.7044], ["Ho", 0.5064, 0.3247, 0.6811], ["O", 0.8731, 0.6845, 0.9006], ["O", 0.1582, 0.8294, 0.9648], ["O", 0.1268, 0.9726, 0.9207], ["O", 0.2217, 0.8505, 0.6992], ["O", 0.3234, 0.6642, 0.9639], ["O", 0.3573, 0.1239, 0.7029], ["O", 0.1942, 0.441, 0.8379], ["O", 0.4989, 0.8612, 0.6933], ["O", 0.1864, 0.3578, 0.751], ["O", 0.2702, 0.807, 0.9165], ["Ho", 0.0567, 0.4579, 0.7406], ["O", 0.298, 0.7275, 0.865], ["O", 0.6768, 0.3401, 0.9624], ["O", 0.2531, 0.2071, 0.8343], ["O", 0.2818, 0.5363, 0.9113], ["O", 0.8512, 0.7317, 0.7223], ["O", 0.3034, 0.1399, 0.9633], ["O", 0.9934, 0.9913, 0.965], ["O", 0.993, 0.3505, 0.7869], ["O", 0.8042, 0.4721, 0.7003], ["O", 0.4385, 0.7227, 0.7505], ["O", 0.4226, 0.4476, 0.7881], ["Ta", 0.7021, 0.5787, 0.8733], ["Ta", 0.8388, 0.3576, 0.673], ["O", 0.8296, 0.6802, 0.645], ["O", 0.4814, 0.4777, 0.6434], ["O", 0.6982, 0.1426, 0.7926], ["O", 0.329, 0.9942, 0.7916], ["Ta", 0.3185, 0.9867, 0.9392], ["Ho", 0.4777, 0.8974, 0.7831], ["Ho", 0.8143, 0.8109, 0.6791], ["O", 0.8166, 0.1526, 0.9641], ["O", 0.569, 0.4286, 0.7308], ["O", 0.1637, 0.3106, 0.9644], ["O", 0.8277, 0.2715, 0.8397], ["Ta", 0.93, 0.8205, 0.9315], ["O", 0.1775, 0.3557, 0.6447], ["O", 0.3359, 0.1587, 0.6457], ["O", 0.3469, 0.6585, 0.6432], ["Ta", 0.7668, 0.5494, 0.738], ["O", 0.2778, 0.2623, 0.9079], ["O", 0.0134, 0.0094, 0.6456], ["O", 0.522, 0.4567, 0.8459], ["O", 0.5158, 0.0075, 0.6423], ["O", 0.8466, 0.6883, 0.9634], ["O", 0.0723, 0.9966, 0.699]]}, "structure_after_r2scan": {"lattice_angstrom": [[9.228, 5.328, 0.0], [-9.228, 5.328, 0.0], [0.0, 0.0, 45.106]], "sites_fractional": [["Si", 0.9979, 0.4984, 0.6078], ["Si", 0.1683, 0.8363, 0.6081], ["Si", 0.0003, 0.0006, 0.6075], ["Si", 0.1702, 0.3378, 0.6071], ["Si", 0.336, 0.6649, 0.6077], ["Si", 0.3365, 0.166, 0.6084], ["Si", 0.4991, 0.4969, 0.6064], ["Si", 0.6686, 0.8347, 0.6076], ["Si", 0.5033, 0.9997, 0.6072], ["Si", 0.6692, 0.3344, 0.608], ["Si", 0.8336, 0.6669, 0.6086], ["Si", 0.8362, 0.1686, 0.6071], ["C", 0.1674, 0.6669, 0.5955], ["C", 0.336, 0.0004, 0.594], ["C", 0.1696, 0.1683, 0.5946], ["C", 0.3351, 0.5004, 0.5926], ["C", 0.501, 0.8325, 0.5937], ["C", 0.5017, 0.3314, 0.5939], ["C", 0.6664, 0.6665, 0.5942], ["C", 0.8345, 0.0014, 0.5934], ["C", 0.6691, 0.1681, 0.5937], ["C", 0.8338, 0.5008, 0.5938], ["C", 0.0011, 0.8339, 0.594], ["C", 0.002, 0.3344, 0.5935], ["Si", 0.1665, 0.6667, 0.5525], ["Si", 0.3337, 0.0002, 0.552], ["Si", 0.1674, 0.1669, 0.5522], ["Si", 0.3336, 0.5001, 0.5514], ["Si", 0.5001, 0.8328, 0.5519], ["Si", 0.5003, 0.3325, 0.5519], ["Si", 0.6665, 0.6668, 0.5521], ["Si", 0.8333, 0.0002, 0.5518], ["Si", 0.6672, 0.1671, 0.5519], ["Si", 0.8332, 0.5001, 0.552], ["Si", 0.0, 0.8332, 0.5521], ["Si", 0.0001, 0.3333, 0.5518], ["C", 0.1667, 0.5, 0.5379], ["C", 0.3333, 0.8333, 0.5379], ["C", 0.1667, 1.0, 0.5379], ["C", 0.3333, 0.3333, 0.5379], ["C", 0.5, 0.6667, 0.5379], ["C", 0.5, 0.1667, 0.5379], ["C", 0.6667, 0.5, 0.5379], ["C", 0.8333, 0.8333, 0.5379], ["C", 0.6667, 1.0, 0.5379], ["C", 0.8333, 0.3333, 0.5379], ["C", 0.0, 0.6667, 0.5379], ["C", 0.0, 0.1667, 0.5379], ["Si", 0.1667, 0.5, 0.4959], ["Si", 0.3333, 0.8333, 0.4959], ["Si", 0.1667, 1.0, 0.4959], ["Si", 0.3333, 0.3333, 0.4959], ["Si", 0.5, 0.6667, 0.4959], ["Si", 0.5, 0.1667, 0.4959], ["Si", 0.6667, 0.5, 0.4959], ["Si", 0.8333, 0.8333, 0.4959], ["Si", 0.6667, 1.0, 0.4959], ["Si", 0.8333, 0.3333, 0.4959], ["Si", 0.0, 0.6667, 0.4959], ["Si", 0.0, 0.1667, 0.4959], ["C", 0.1667, 0.6667, 0.4819], ["C", 0.3333, 0.0, 0.4819], ["C", 0.1667, 0.1667, 0.4819], ["C", 0.3333, 0.5, 0.4819], ["C", 0.5, 0.8333, 0.4819], ["C", 0.5, 0.3333, 0.4819], ["C", 0.6667, 0.6667, 0.4819], ["C", 0.8333, 0.0, 0.4819], ["C", 0.6667, 0.1667, 0.4819], ["C", 0.8333, 0.5, 0.4819], ["C", 0.0, 0.8333, 0.4819], ["C", 0.0, 0.3333, 0.4819], ["Si", 0.1667, 0.6667, 0.4401], ["Si", 0.3333, 0.0, 0.4401], ["Si", 0.1667, 0.1667, 0.4401], ["Si", 0.3333, 0.5, 0.4401], ["Si", 0.5, 0.8333, 0.4401], ["Si", 0.5, 0.3333, 0.4401], ["Si", 0.6667, 0.6667, 0.4401], ["Si", 0.8333, 0.0, 0.4401], ["Si", 0.6667, 0.1667, 0.4401], ["Si", 0.8333, 0.5, 0.4401], ["Si", 0.0, 0.8333, 0.4401], ["Si", 0.0, 0.3333, 0.4401], ["C", 1.0, 0.5, 0.4263], ["C", 0.1667, 0.8333, 0.4263], ["C", 0.0, 0.0, 0.4263], ["C", 0.1667, 0.3333, 0.4263], ["C", 0.3333, 0.6667, 0.4263], ["C", 0.3333, 0.1667, 0.4263], ["C", 0.5, 0.5, 0.4263], ["C", 0.6667, 0.8333, 0.4263], ["C", 0.5, 1.0, 0.4263], ["C", 0.6667, 0.3333, 0.4263], ["C", 0.8333, 0.6667, 0.4263], ["C", 0.8333, 0.1667, 0.4263], ["Si", 1.0, 0.5, 0.3843], ["Si", 0.1667, 0.8333, 0.3843], ["Si", 0.0, 0.0, 0.3843], ["Si", 0.1667, 0.3333, 0.3843], ["Si", 0.3333, 0.6667, 0.3843], ["Si", 0.3333, 0.1667, 0.3843], ["Si", 0.5, 0.5, 0.3843], ["Si", 0.6667, 0.8333, 0.3843], ["Si", 0.5, 1.0, 0.3843], ["Si", 0.6667, 0.3333, 0.3843], ["Si", 0.8333, 0.6667, 0.3843], ["Si", 0.8333, 0.1667, 0.3843], ["C", 0.1667, 0.6667, 0.3703], ["C", 0.3333, 0.0, 0.3703], ["C", 0.1667, 0.1667, 0.3703], ["C", 0.3333, 0.5, 0.3703], ["C", 0.5, 0.8333, 0.3703], ["C", 0.5, 0.3333, 0.3703], ["C", 0.6667, 0.6667, 0.3703], ["C", 0.8333, 0.0, 0.3703], ["C", 0.6667, 0.1667, 0.3703], ["C", 0.8333, 0.5, 0.3703], ["C", 0.0, 0.8333, 0.3703], ["C", 0.0, 0.3333, 0.3703], ["H", 0.1667, 0.6667, 0.3466], ["H", 0.3333, 0.0, 0.3466], ["H", 0.1667, 0.1667, 0.3466], ["H", 0.3333, 0.5, 0.3466], ["H", 0.5, 0.8333, 0.3466], ["H", 0.5, 0.3333, 0.3466], ["H", 0.6667, 0.6667, 0.3466], ["H", 0.8333, 0.0, 0.3466], ["H", 0.6667, 0.1667, 0.3466], ["H", 0.8333, 0.5, 0.3466], ["H", 0.0, 0.8333, 0.3466], ["H", 0.0, 0.3333, 0.3466], ["Si", 0.0027, 0.5003, 0.9984], ["Si", 0.1614, 0.8301, 0.0008], ["Si", 0.9977, 0.9979, 0.0014], ["Si", 0.1663, 0.3311, 0.0004], ["Si", 0.3319, 0.6649, 0.0002], ["Si", 0.3302, 0.1645, 0.0003], ["Si", 0.4997, 0.5003, 0.9989], ["Si", 0.6657, 0.8377, 0.0003], ["Si", 0.4944, 0.9984, 0.0012], ["Si", 0.6669, 0.3334, 0.9978], ["Si", 0.8323, 0.6672, 0.0002], ["Si", 0.8296, 0.1645, 0.0002], ["C", 0.1657, 0.6658, 0.0136], ["C", 0.3285, 0.9982, 0.0145], ["C", 0.1651, 0.165, 0.0143], ["C", 0.3318, 0.4985, 0.0138], ["C", 0.4973, 0.8327, 0.014], ["C", 0.4988, 0.3319, 0.0126], ["C", 0.6663, 0.6687, 0.0133], ["C", 0.8329, 0.0008, 0.0143], ["C", 0.6638, 0.1654, 0.0135], ["C", 0.8346, 0.5005, 0.0125], ["C", 0.9976, 0.8321, 0.0146], ["C", 0.9985, 0.3323, 0.0128], ["Si", 0.1662, 0.6663, 0.0557], ["Si", 0.3323, 0.9997, 0.0561], ["Si", 0.1667, 0.1665, 0.0561], ["Si", 0.333, 0.4996, 0.0556], ["Si", 0.4994, 0.833, 0.0559], ["Si", 0.4998, 0.3329, 0.0551], ["Si", 0.6666, 0.6671, 0.0554], ["Si", 0.8331, 0.0, 0.056], ["Si", 0.6661, 0.1665, 0.0555], ["Si", 0.8337, 0.5, 0.0551], ["Si", 0.9995, 0.8329, 0.0562], ["Si", 0.9997, 0.3334, 0.0554], ["C", 0.1667, 0.5, 0.0697], ["C", 0.3333, 0.8333, 0.0697], ["C", 0.1667, 1.0, 0.0697], ["C", 0.3333, 0.3333, 0.0697], ["C", 0.5, 0.6667, 0.0697], ["C", 0.5, 0.1667, 0.0697], ["C", 0.6667, 0.5, 0.0697], ["C", 0.8333, 0.8333, 0.0697], ["C", 0.6667, 1.0, 0.0697], ["C", 0.8333, 0.3333, 0.0697], ["C", 0.0, 0.6667, 0.0697], ["C", 0.0, 0.1667, 0.0697], ["Si", 0.1667, 0.5, 0.1116], ["Si", 0.3333, 0.8333, 0.1116], ["Si", 0.1667, 1.0, 0.1116], ["Si", 0.3333, 0.3333, 0.1116], ["Si", 0.5, 0.6667, 0.1116], ["Si", 0.5, 0.1667, 0.1116], ["Si", 0.6667, 0.5, 0.1116], ["Si", 0.8333, 0.8333, 0.1116], ["Si", 0.6667, 1.0, 0.1116], ["Si", 0.8333, 0.3333, 0.1116], ["Si", 0.0, 0.6667, 0.1116], ["Si", 0.0, 0.1667, 0.1116], ["C", 0.1667, 0.6667, 0.1256], ["C", 0.3333, 0.0, 0.1256], ["C", 0.1667, 0.1667, 0.1256], ["C", 0.3333, 0.5, 0.1256], ["C", 0.5, 0.8333, 0.1256], ["C", 0.5, 0.3333, 0.1256], ["C", 0.6667, 0.6667, 0.1256], ["C", 0.8333, 0.0, 0.1256], ["C", 0.6667, 0.1667, 0.1256], ["C", 0.8333, 0.5, 0.1256], ["C", 0.0, 0.8333, 0.1256], ["C", 0.0, 0.3333, 0.1256], ["Si", 0.1667, 0.6667, 0.1675], ["Si", 0.3333, 0.0, 0.1675], ["Si", 0.1667, 0.1667, 0.1675], ["Si", 0.3333, 0.5, 0.1675], ["Si", 0.5, 0.8333, 0.1675], ["Si", 0.5, 0.3333, 0.1675], ["Si", 0.6667, 0.6667, 0.1675], ["Si", 0.8333, 0.0, 0.1675], ["Si", 0.6667, 0.1667, 0.1675], ["Si", 0.8333, 0.5, 0.1675], ["Si", 0.0, 0.8333, 0.1675], ["Si", 0.0, 0.3333, 0.1675], ["C", 1.0, 0.5, 0.1813], ["C", 0.1667, 0.8333, 0.1813], ["C", 0.0, 0.0, 0.1813], ["C", 0.1667, 0.3333, 0.1813], ["C", 0.3333, 0.6667, 0.1813], ["C", 0.3333, 0.1667, 0.1813], ["C", 0.5, 0.5, 0.1813], ["C", 0.6667, 0.8333, 0.1813], ["C", 0.5, 1.0, 0.1813], ["C", 0.6667, 0.3333, 0.1813], ["C", 0.8333, 0.6667, 0.1813], ["C", 0.8333, 0.1667, 0.1813], ["Si", 1.0, 0.5, 0.2233], ["Si", 0.1667, 0.8333, 0.2233], ["Si", 0.0, 0.0, 0.2233], ["Si", 0.1667, 0.3333, 0.2233], ["Si", 0.3333, 0.6667, 0.2233], ["Si", 0.3333, 0.1667, 0.2233], ["Si", 0.5, 0.5, 0.2233], ["Si", 0.6667, 0.8333, 0.2233], ["Si", 0.5, 1.0, 0.2233], ["Si", 0.6667, 0.3333, 0.2233], ["Si", 0.8333, 0.6667, 0.2233], ["Si", 0.8333, 0.1667, 0.2233], ["C", 0.1667, 0.6667, 0.2373], ["C", 0.3333, 0.0, 0.2373], ["C", 0.1667, 0.1667, 0.2373], ["C", 0.3333, 0.5, 0.2373], ["C", 0.5, 0.8333, 0.2373], ["C", 0.5, 0.3333, 0.2373], ["C", 0.6667, 0.6667, 0.2373], ["C", 0.8333, 0.0, 0.2373], ["C", 0.6667, 0.1667, 0.2373], ["C", 0.8333, 0.5, 0.2373], ["C", 0.0, 0.8333, 0.2373], ["C", 0.0, 0.3333, 0.2373], ["H", 0.1667, 0.6667, 0.261], ["H", 0.3333, 0.0, 0.261], ["H", 0.1667, 0.1667, 0.261], ["H", 0.3333, 0.5, 0.261], ["H", 0.5, 0.8333, 0.261], ["H", 0.5, 0.3333, 0.261], ["H", 0.6667, 0.6667, 0.261], ["H", 0.8333, 0.0, 0.261], ["H", 0.6667, 0.1667, 0.261], ["H", 0.8333, 0.5, 0.261], ["H", 0.0, 0.8333, 0.261], ["H", 0.0, 0.3333, 0.261], ["O", 0.711, 0.8862, 0.8044], ["O", 0.9783, 0.1324, 0.918], ["Ho", 0.9231, 0.8668, 0.8039], ["Ta", 0.4581, 0.9225, 0.8803], ["O", 0.7217, 0.4165, 0.889], ["Ho", 0.1739, 0.2684, 0.7974], ["O", 0.5044, 0.5115, 0.9637], ["O", 0.1794, 0.6727, 0.7459], ["O", 0.2909, 0.3309, 0.6906], ["O", 0.8221, 0.003, 0.6912], ["O", 0.5749, 0.5859, 0.894], ["O", 0.01, 0.5413, 0.8203], ["O", 0.3843, 0.0085, 0.8525], ["O", 0.8386, 0.1754, 0.6444], ["Ta", 0.249, 0.9994, 0.676], ["O", 0.0207, 0.503, 0.9615], ["O", 0.6798, 0.851, 0.6442], ["O", 0.6188, 0.9722, 0.8546], ["O", 0.7885, 0.6756, 0.836], ["O", 0.4524, 0.9583, 0.7433], ["Ta", 0.3527, 0.77, 0.7239], ["Ho", 0.5183, 0.6674, 0.9336], ["O", 0.1001, 0.8728, 0.8293], ["Ho", 0.0496, 0.1792, 0.6766], ["Ta", 0.8666, 0.3578, 0.8016], ["O", 0.4489, 0.067, 0.907], ["O", 0.0279, 0.5065, 0.9044], ["O", 0.8835, 0.4531, 0.7587], ["Ho", 0.4383, 0.5169, 0.7405], ["O", 0.1537, 0.0524, 0.7833], ["Ta", 0.1528, 0.1744, 0.9354], ["O", 0.8054, 0.86, 0.9189], ["O", 0.5348, 0.5777, 0.6926], ["O", 0.4671, 0.9936, 0.9648], ["O", 0.6739, 0.3349, 0.6449], ["Ta", 0.7825, 0.063, 0.8273], ["Ta", 0.2744, 0.0383, 0.8226], ["O", 0.9761, 0.4774, 0.6441], ["O", 0.3219, 0.7224, 0.8041], ["O", 0.748, 0.1522, 0.9074], ["Ta", 0.3575, 0.514, 0.6712], ["O", 0.6871, 0.3714, 0.8023], ["Ho", 0.3603, 0.404, 0.8687], ["Ho", 0.298, 0.029, 0.7458], ["O", 0.9813, 0.3316, 0.6969], ["O", 0.9667, 0.0786, 0.8242], ["Ta", 0.1825, 0.6012, 0.9288], ["O", 0.6814, 0.1656, 0.689], ["Ta", 0.2056, 0.6135, 0.833], ["O", 0.5674, 0.8829, 0.9114], ["O", 0.1767, 0.8586, 0.6445], ["O", 0.7834, 0.6456, 0.7773], ["Ta", 0.6529, 0.9885, 0.6721], ["Ta", 0.7682, 0.0231, 0.9304], ["Ho", 0.8161, 0.361, 0.9261], ["O", 0.6641, 0.8584, 0.9641], ["Ta", 0.6424, 0.5161, 0.8074], ["O", 0.2845, 0.5697, 0.7067], ["Ho", 0.5278, 0.353, 0.681], ["O", 0.9042, 0.6989, 0.9003], ["O", 0.1519, 0.8285, 0.9637], ["O", 0.1407, 0.9813, 0.9204], ["O", 0.2529, 0.8674, 0.7039], ["O", 0.3302, 0.6623, 0.9637], ["O", 0.392, 0.1457, 0.7034], ["O", 0.2342, 0.4549, 0.8357], ["O", 0.5047, 0.8405, 0.6927], ["O", 0.2255, 0.3628, 0.7537], ["O", 0.2755, 0.8041, 0.9164], ["Ho", 0.0805, 0.4418, 0.7395], ["O", 0.3171, 0.7338, 0.865], ["O", 0.6785, 0.3353, 0.9625], ["O", 0.2865, 0.216, 0.8349], ["O", 0.3005, 0.5437, 0.9106], ["O", 0.8691, 0.7213, 0.7194], ["O", 0.3083, 0.1415, 0.9629], ["O", 0.9989, 0.9941, 0.9645], ["O", 0.005, 0.3226, 0.7837], ["O", 0.7957, 0.4554, 0.6987], ["O", 0.4719, 0.7311, 0.7515], ["O", 0.4712, 0.4738, 0.7896], ["Ta", 0.7271, 0.5783, 0.8757], ["Ta", 0.8403, 0.3435, 0.6725], ["O", 0.8302, 0.6701, 0.6442], ["O", 0.4815, 0.4749, 0.6426], ["O", 0.721, 0.1321, 0.7942], ["O", 0.3868, 0.0283, 0.7914], ["Ta", 0.3236, 0.9846, 0.9386], ["Ho", 0.5179, 0.9057, 0.784], ["Ho", 0.8495, 0.8189, 0.6769], ["O", 0.8213, 0.1564, 0.9636], ["O", 0.5908, 0.433, 0.7342], ["O", 0.1681, 0.3146, 0.9638], ["O", 0.8628, 0.2674, 0.8384], ["Ta", 0.9469, 0.8218, 0.933], ["O", 0.1779, 0.3532, 0.6435], ["O", 0.3443, 0.1612, 0.6456], ["O", 0.3442, 0.6485, 0.6438], ["Ta", 0.7911, 0.5454, 0.7377], ["O", 0.2841, 0.2692, 0.9065], ["O", 0.9973, 0.0044, 0.6436], ["O", 0.5611, 0.4514, 0.847], ["O", 0.5166, 0.998, 0.6432], ["O", 0.8455, 0.6851, 0.9634], ["O", 0.0936, 1.0, 0.6942]]}, "definitions": "The barrier for holes is the channel's valence edge less the insulator's, and that for electrons is the insulator's conduction edge less the channel's. By our own rule, the glass's valence edge passes over one filled level for every 20 anions, which in oxides usually puts it 0.2 to 0.7 eV under the highest, and with nitrogen can put it further. Its conduction edge passes over up to as many empty levels that are spread over fewer than ten atoms.", "run_times": ["r²SCAN and HSE06 on the channel's crystal in our DFT code (8 atoms): 8 s on 16 vCPUs (Intel Xeon).", "melt, quench and vibrations of the glass with PET-MAD, 6 runs (93 atoms): 1,452 to 2,060 s each on 4 vCPUs (AMD EPYC).", "r²SCAN relaxation of the glass in our DFT code, 6 runs (93 atoms): 147 to 816 s each on 16 vCPUs (AMD EPYC, Intel Xeon).", "levels of the glass in our DFT code, once with HSE06 and twice with dielectric-dependent PBE0, 6 runs (93 atoms): 201 to 364 s each on 16 vCPUs (AMD EPYC, Intel Xeon).", "melt and quench of the insulator on the channel with PET-MAD, 10 runs (273 atoms): 1,102 to 1,738 s each on 16 vCPUs (AMD EPYC).", "r²SCAN relaxation of the stack in our DFT code, 10 runs (369 atoms): 293 to 980 s each on 16 vCPUs (Intel Xeon)."]}